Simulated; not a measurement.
{"formula": "Fe4Co8Ga3Si", "space_group": "R-3m", "property": "orbital make-up of the electronic states", "method": {"name": "r²SCAN, with Löwdin's projections of the states", "program": "our DFT code", "known_error": "In our tests on 61 crystals, our DFT code and VASP agreed within 0.05 eV on a centre and 1 point on a share nine times in ten, but another choice of orbitals often changes a share by 10 to 60% of itself, and typically moves a centre by 0.1 eV, or by 0.3 for an early metal's d and 0.7 for a metal's p."}, "notes": ["Our DFT code projects the states on free atoms' orbitals, made orthogonal by Löwdin's method, and our own script averages over energy, so counts and shares are approximate.", "A shell's centre is the mean energy of the middle 80% of its filled states, over all its element's atoms, and its marks are the means around their 10% and 90% points. Its count includes its share of the bonds, so a formally empty shell has one too.", "Energies are from the Fermi level, and states are counted down to −12 eV, or −17 for Ga 4s, Ga 4p and Si 3p. A shell may have gaps between its marks, so its centre is a mean and needn't be a level. Weight in a distant band can pull a mark far out, and the centre too.", "Densities of states are of both spins, and are converged to about 5%, except beside narrow peaks and in dips. Those at the Fermi level are averaged over about 0.1 eV, so beside a steep edge they take in its tail.", "The rest of the states lies in shells that aren't named, such as most elements' outer s, or in no orbital, as between the atoms. Most metals' empty p shells aren't projected on, so their neighbours' counts and shares take in part of that weight.", "The remaining notes are on the crystal's structure and ground state.", "r²SCAN can give a metal moments that are too large, or that the real one lacks, and can choose the wrong order."], "structure": {"cell": {"a": 3.994, "c": 39.173}, "sites": [["Fe", "6c", 0, 0, 0.125], ["Fe", "6c", 0, 0, 0.3752], ["Co", "6c", 0, 0, 0.063], ["Co", "6c", 0, 0, 0.1861], ["Co", "6c", 0, 0, 0.3124], ["Co", "6c", 0, 0, 0.4395], ["Ga", "3a", 0, 0, 0], ["Ga", "6c", 0, 0, 0.2496], ["Si", "3b", 0, 0, 0.5]], "relaxed_in": "r²SCAN", "starting_structure": "a calculated one from the Materials Project"}, "values": {"filled_shells": {"Fe 3d": {"electrons_per_atom": 6.6, "centre_eV": -3.31, "lower_mark_eV": -5.2, "upper_mark_eV": -1.6}, "Co 3d": {"electrons_per_atom": 7.9, "centre_eV": -2.21, "lower_mark_eV": -4.4, "upper_mark_eV": -0.8}, "Ga 4s": {"electrons_per_atom": 1.3, "centre_eV": -7.85, "lower_mark_eV": -9.7, "upper_mark_eV": -3.6}, "Ga 4p": {"electrons_per_atom": 2.8, "centre_eV": -4.08, "lower_mark_eV": -6.9, "upper_mark_eV": -1.3}, "Si 3p": {"electrons_per_atom": 3.2, "centre_eV": -4.81, "lower_mark_eV": -6.9, "upper_mark_eV": -1.7}}, "states_at_the_fermi_level_per_eV_per_atom": 0.23, "mean_states_per_eV_per_atom_in_ranges_from_the_fermi_level": {"−1.5 to 0 eV": 0.93, "−0.3 to 0 eV": 0.35, "0 to 0.3 eV": 0.18, "0 to 1.5 eV": 0.67}, "shares_at_the_fermi_level_percent": {"Co 3d": 52, "Ga 4p": 16, "Fe 3d": 11, "Si 3p": 5, "Ga 4s": 3, "the rest": 13}, "states_at_the_fermi_level_per_eV_per_atom_of_its_element": {"Fe 3d": 0.1, "Co 3d": 0.24, "Ga 4s": 0.031, "Ga 4p": 0.19, "Si 3p": 0.2}}, "ground_state": {"method": "r²SCAN", "program": "our DFT code", "energy_above_hull_meV_per_atom": 0, "magnetic_order": "ferromagnetic"}, "notes_on_the_results": {"notes": ["Within 1.5 eV of the Fermi level the density of states, per eV and atom and averaged over about 0.1 eV, is highest (1.83) at +1.25 eV. Within 1.5 eV of the Fermi level it is lowest (0.15) at +0.60 eV."]}, "run_times": {"this_property": ["Our DFT code, r²SCAN single point with density of states (16 atoms, 10×10×10 k-mesh, 19×19×19 k-mesh for the density of states, spin-polarised): 3.8 min on 16 vCPUs (AMD EPYC)."]}}